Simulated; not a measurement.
{"formula": "Mg3MoH6", "space_group": "R-3", "property": "spin–orbit splittings at the band edges", "method": {"name": "r²SCAN with spin–orbit coupling", "program": "dft", "known_error": "In our tests on 11 semiconductors with no atom heavier than tellurium, r²SCAN's split-off energies were typically 5% under the measured ones (in Carrier and Wei, arXiv:cond-mat/0403409), while its gaps are usually too narrow, and its spin splittings have had only one test against measurement (Sakano et al., arXiv:1205.3005)."}, "notes": ["The bands, and so the gap, were made self-consistent with spin–orbit coupling, with no atom moved.", "The crystal has an inversion, which with time reversal keeps every level twofold, so no band's spins are split.", "Coordinates of k are in the reciprocal axes of the conventional cell.", "The remaining notes are on the crystal's structure and ground state.", "The gap in r²SCAN is typically 20 to 30% too narrow, by our tests."], "values": {"r²SCAN_gap_without_the_coupling_eV": 1.39, "r²SCAN_gap_with_the_coupling_eV": 1.39, "valence_top_at": "zone-boundary point k = (0.5, 0.5, 0)", "conduction_bottom_at": "near k = (0.01, 0, 0.81)", "valence_spin_splitting_meV": 0, "valence_spin_splitting_coefficient_α_eV_Å": 0, "conduction_spin_splitting_meV": 0, "conduction_spin_splitting_coefficient_α_eV_Å": 0}, "structure": {"cell": {"a": 8.248, "c": 9.653}, "sites": [["Mg", "18f", 0.045, 0.2541, 0.2086], ["Mo", "3a", 0, 0, 0], ["Mo", "3b", 0, 0, 0.5], ["H", "18f", 0.0296, 0.2094, 0.408], ["H", "18f", 0.0388, 0.2016, 0.8955]], "relaxed_in": "r²SCAN", "starting_structure": "a calculated one from the Alexandria database"}, "ground_state": {"method": "r²SCAN", "program": "dft", "energy_above_hull_meV_per_atom": 62, "magnetic_order": "none"}, "notes_on_the_results": {"notes": ["Without the coupling, neither edge is a threefold level that lies clear of the other bands, so no split-off energy is given."]}, "run_times": {"this_property": ["r²SCAN+SOC single point with band energies (20 atoms, 54 k-points, with a search for the band edges over many further k-points): 12 s on 16 vCPUs (Intel Xeon)."]}}